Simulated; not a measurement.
{"formula": "In2O3", "space_group": "Ia-3", "property": "lattice thermal conductivity", "of": {"temperature_K": 300}, "method": {"name": "the phonons' Boltzmann equation with three-phonon, four-phonon and isotope scattering, and wave-like tunnelling between branches, on forces from r²SCAN", "program": "The DFT code, phono3py 4.13 and FourPhonon 1.3, with our own scripts for the force constants", "known_error": "Our test against measurement left out runs that failed such a check."}, "notes": ["Wavevectors q are in the reciprocal axes of the conventional cell.", "The remaining notes are on the crystal's structure and ground state.", "The gap of an oxide of Zn, Cd, In or tetravalent Sn in r²SCAN is often half the real one."], "caution": "Some of these results are doubtful; see the notes after them.", "values": {"conductivity_W_per_m_K": null}, "structure": {"cell": {"a": 10.158}, "sites": [["In", "8a", 0, 0, 0], ["In", "24d", 0.2839, 0, 0.25], ["O", "48e", 0.0954, 0.1401, 0.6321]], "relaxed_in": "r²SCAN", "starting_structure": "a measured one from the Crystallography Open Database"}, "measured": ["The measured thermal conductivity of the lattice is 15 W/(m K), at 300 K, on a single crystal (quoted by Subedi, arXiv:2101.02664, 2021).", "Defects scatter too, so a real sample's value tends to lie below a perfect crystal's."], "ground_state": {"method": "r²SCAN", "program": "dft", "energy_above_hull_meV_per_atom": 0, "magnetic_order": "none"}, "notes_on_the_results": {"notes": ["The conductivity isn't settled, since the mesh of phonons is too coarse for it.", "The solution itself came to 12.9 W/(m K), as a mean over directions. That and the figures below may be far off, and count as no values. The force constants were fitted to the forces in 36 randomly displaced supercells, with Born charges found by perturbation theory with r²SCAN.", "The heat capacity is 2.52 MJ/(m³ K). In displacements as large as classical thermal motion's, the cubic forces are 16% of the harmonic ones. The strongest bonds set that figure, which says little of a loosely held atom. Over all the modes, most of which carry little heat, the phonons' widths are on average 1.6% of their frequencies. Four-phonon collisions make 3% of the scattering of those that carry the heat.", "Half of the heat is carried by phonons below 54 cm⁻¹, and nine tenths below 127, in a spectrum that reaches 621 and whose widest gap runs from 259 to 291. Half is carried by free paths of over 140 nm, in modes that hold 0.45% of the heat capacity. Half is carried by phonons that are faster than 2.9 km/s, and half by those that live longer than 38 ps. These medians follow whichever modes still carry the heat, so more scattering can raise them.", "By frequency, 32% of the heat is carried below 40 cm⁻¹, and from there, in steps of 20 cm⁻¹, the shares are 30, 14, 10, 3, 3, 3 and 2%, with 4% above 180. By branch, counted from the lowest at each wavevector, the first 6 carry 33, 20, 24, 2, 4 and 1%, and the other 114 together 17%.", "These are the 8 modes with the largest shares of the heat on this mesh of 125 wavevectors, each with its number of equivalent wavevectors, its frequency, speed and lifetime, and their joint share: branch 1 at q = (1/5, 1/5, 0), ×12, 28 cm⁻¹, 2.9 km/s, 200 ps, 20.4%; branch 3 at q = (1/5, 1/5, 0), ×12, 55 cm⁻¹, 5.8 km/s, 39 ps, 14.9%; branch 2 at q = (1/5, 1/5, 0), ×12, 28 cm⁻¹, 3.1 km/s, 73 ps, 8.1%; branch 2 at q = (2/5, 1/5, 1/5), ×24, 48 cm⁻¹, 2.9 km/s, 44 ps, 6.5%; branch 3 at q = (2/5, 0, 0), ×6, 78 cm⁻¹, 5.7 km/s, 39 ps, 6.1%; branch 1 at q = (2/5, 1/5, 1/5), ×24, 47 cm⁻¹, 2.7 km/s, 33 ps, 4.1%; branch 5 at q = (2/5, 1/5, 1/5), ×24, 93 cm⁻¹, 3.7 km/s, 13 ps, 3.1%; branch 1 at q = (2/5, 2/5, 0), ×12, 54 cm⁻¹, 2.6 km/s, 54 ps, 3.0%. The modes nearest Γ also stand for the longer waves that the mesh misses, so their shares, and those of the lowest frequencies, depend on the mesh.", "It would be 3% higher without four-phonon scattering, 1% higher with one isotope of each element, and 1% higher by relaxation times. Tunnelling between modes gives 10% of it, or 1.3 W/(m K), which is left out of the shares of the heat above. Tunnelling isn't calculated again for any figure in grains, with one isotope or without four-phonon scattering. Our own correction for the longest sound waves, which phono3py's mesh samples poorly, gives 20% of the conductivity. In grains of 100 nm, whose walls scatter every phonon, it is 6.29 W/(m K), or 49% as much.", "A separate calculation of its harmonic spectrum, by frozen waves, found no imaginary mode at its own wavevectors."]}, "run_times": {"this_property": ["Drawing of randomly displaced supercells: 2 s on 4 vCPUs (AMD EPYC).", "r²SCAN single point, 5 runs: from 5 s (200 atoms, 2 k-points) to 18 s (200 atoms, 12 k-points) on one H100 GPU, summing to 52 s.", "r²SCAN single point, 5 runs (120 atoms, 4 k-points): 2.2 to 3.9 min each on 4 vCPUs (Intel Xeon), summing to 16 min.", "r²SCAN single point, 30 runs: from 43 s (120 atoms, 4 k-points) to 6.2 min (200 atoms, 4 k-points) on 16 vCPUs (Intel Xeon), summing to 63 min.", "r²SCAN DFPT permittivity and Born charges with their ground state (40 atoms, 3×3×3 k-mesh, 6×6×6 k-mesh for the field's response in a reduced basis): 7.2 min on 16 vCPUs (Intel Xeon).", "phono3py and FourPhonon, phonon Boltzmann transport with three-phonon scattering and randomly sampled four-phonon processes, after a fit of force constants to given forces (40 atoms, 125 three-phonon q-points): 3.3 min on 16 vCPUs (Intel Xeon).", "Together these used 21 vCPU-hours and 52 s of an H100."]}}